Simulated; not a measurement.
{"formula": "Ti3VO8", "space_group": "C222", "property": "piezoelectric response", "method": {"name": "r²SCAN+U (U = 1.4 eV on Ti and 1 eV on V), from the Berry phases and stresses of strained cells, the Born charges and the vibrations at Γ, at 0 K", "program": "dft", "known_error": "In our tests of r²SCAN on three crystals like wurtzite, d₃₃ was 2 to 20% from the measured one, and a soft crystal's coefficients, or those whose electrons' and atoms' parts largely cancel, can be much further off; none of those tests was on a magnet."}, "notes": ["The remaining notes are on the crystal's structure and ground state.", "r²SCAN+U can choose the wrong magnetic order, or give one to a crystal that really has none.", "A U can give moments to a compound with one d electron that really has none, as it does the metal SrVO₃, and VO₂, whose ions really pair."], "caution": "Some of these results are doubtful; see the notes after them.", "values": {"largest_longitudinal_e_C_per_m2": null, "largest_longitudinal_d_pC_per_N": null, "largest_shear_d_pC_per_N": null, "size_of_hydrostatic_d_pC_per_N": null, "largest_longitudinal_g_mV_m_per_N": null, "largest_thickness_coupling_k2_percent": null, "largest_shear_thickness_coupling_k2_percent": null, "largest_clamped_film_e31f_C_per_m2": null, "largest_harvesting_figure_GPa": null, "e_C_per_m2": null, "d_pC_per_N": null}, "structure": {"cell": {"a": 5.329, "b": 9.01, "c": 5.727}, "sites": [["Ti", "2a", 0, 0, 0], ["Ti", "4k", 0.25, 0.25, 0.7541], ["V", "2d", 0, 0, 0.5], ["O", "4g", 0, 0.2217, 0], ["O", "4h", 0, 0.2113, 0.5], ["O", "8l", 0.2388, 0.0347, 0.7508]], "relaxed_in": "r²SCAN+U (U = 1.4 eV on Ti and 1 eV on V)", "starting_structure": "a calculated one from the Alexandria database"}, "ground_state": {"method": "r²SCAN+U", "program": "dft", "energy_above_hull_meV_per_atom": 109, "magnetic_order": "ferromagnetic", "kind_of_order_is_decided_in_this_method": false}, "notes_on_the_results": {"notes": ["No reliable coefficients were found. The lowest vibration at Γ has a frequency of 18i cm⁻¹, which is within its error of zero, so the calculation can't tell whether the crystal would distort. That vibration's kinetic energy is 73% Ti and 20% V.", "The remaining notes are on the crystal's structure and ground state.", "The magnetic order is undecided, since the lowest states are too close to rank with confidence.", "The gap depends on the order: in r²SCAN+U and on the same k-points, another state, with opposed spins and no net moment, has a gap that is 0.09 eV wider."]}, "run_times": {"this_property": ["r²SCAN+U finite-difference Γ-point phonons with their ground state, 2 runs (12 atoms, spin-polarised): 7.3 min (180 k-points) and 24 min (700 k-points) on 16 vCPUs (AMD EPYC).", "r²SCAN+U single point with Berry-phase polarisation, 22 runs (12 atoms, 7×7×7 k-mesh, spin-polarised): 31 s to 1.9 min each on 16 vCPUs (AMD EPYC), summing to 26 min.", "HSE06 single point (12 atoms, 60 k-points, spin-polarised): 1.9 min on 16 vCPUs (AMD EPYC).", "HSE06 DFPT permittivity and Born charges with their ground state (12 atoms, 60 k-points, spin-polarised): 12 min on 32 vCPUs (AMD EPYC).", "Together these used 22 vCPU-hours."]}}